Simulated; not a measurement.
{"formula": "NaLa(SO4)2·H2O", "space_group": "P3_121", "property": "large polarons", "method": {"name": "r²SCAN, by Fröhlich's model and Feynman's solution of it, from the band masses, the Born charges and the vibrations at Γ", "program": "dft", "known_error": "In our tests on six simple semiconductors and halides, the electrons' coupling lay within 20% of the value that follows from measurements in five (listed by Devreese, arXiv:cond-mat/0004497) and was half of it in CuCl (whose measured phonon we took from memory), and holes, edges of d or f bands and compounds of Pb, Bi or Po weren't tested."}, "notes": ["Masses are in electron masses, at the polar phonons' energy from each band edge, and α is the Fröhlich coupling. The model leaves out short-range forces, which can trap a carrier whatever its α.", "Here k is in the reciprocal vectors of the cell that is given.", "The remaining notes are on the crystal's structure and ground state.", "The gap in r²SCAN is typically 20 to 30% too narrow, by our tests."], "caution": "Some of these results are doubtful; see the notes after them.", "values": {"electron_frohlich_coupling": null, "electron_polaron_binding_meV": null, "electron_polaron_mass_m_e": null, "hole_frohlich_coupling": null, "hole_polaron_binding_meV": null, "hole_polaron_mass_m_e": null, "mean_longitudinal_polar_phonon_meV": null}, "structure": {"cell": {"a": 7.075, "c": 12.956}, "sites": [["Na", "3a", 0.4759, 0, "1/3"], ["La", "3b", 0.435, 0, "5/6"], ["H", "6c", 0.06, 0.9534, 0.5311], ["S", "6c", 0.0119, 0.4551, 0.413], ["O", "3b", 0.0762, 0, "5/6"], ["O", "6c", 0.1171, 0.6191, 0.8459], ["O", "6c", 0.1322, 0.3953, 0.9854], ["O", "6c", 0.1345, 0.64, 0.3412], ["O", "6c", 0.1607, 0.4068, 0.473]], "relaxed_in": "r²SCAN", "starting_structure": "a measured one from the Crystallography Open Database"}, "ground_state": {"method": "r²SCAN", "program": "dft", "energy_above_hull_meV_per_atom": 0, "magnetic_order": "none"}, "notes_on_the_results": {"notes": ["A vibration at Γ is imaginary, at 148i cm⁻¹, so the crystal would distort. That vibration's kinetic energy is 50% O and 46% H.", "ε∞ is 2.55. What follows is for the undistorted crystal, and leaves out any vibration that stays imaginary with the long wave's own field. By the others, 1/ε∞ − 1/ε₀, as a mean over directions, is 0.263. The longitudinal polar modes that screen most lie between 30 and 149 meV. One mean stands for them only roughly. Of all this, only ε∞ counts as a value.", "Electrons, at Γ: their bands are flat in some direction, so they have no mass, and the model doesn't apply.", "Holes, at Γ: the conductivity mass is 6.7, and α uses ⟨√m⟩² = 20. Summed over the polar modes, α is 21.81, and with a mean phonon of 46 meV the length √(ħ/2mω) is 2.0 Å. The polaron is bound by 2470 meV, and its mass is 15000. With the band's anisotropy, the coupling is taken to add to the polaron's mass as α = 18.89 would in a round band. By direction and band, the masses run from about 12 to 61 or more, so one mass stands for them only roughly. The polaron's binding and mass are unsure, since so strongly coupled a carrier may well trap itself and hop, which a large polaron's model doesn't describe. None of these numbers for the holes counts as a value, since the crystal would distort, and since their band is so far from a parabola that the fitted conductivity mass may be far too light, and since in r²SCAN another valley at a point near k = (0.46, 0, 0.11), or a flat stretch of the band, lies within 0.05 eV of their edge, and the model leaves that out.", "The remaining notes are on the crystal's structure and ground state.", "Learned potentials relaxed some other structures of this formula and put them higher, and DFT didn't calculate them, so one may still be lower."]}, "run_times": {"this_property": ["r²SCAN DFPT Γ-point phonons, permittivity and Born charges with their ground state (45 atoms, 36 k-points, further k-points of its own for the field's response): 4.6 min on 16 vCPUs (Intel Xeon).", "r²SCAN single point with band energies, 3 runs (45 atoms, 36 k-points): from 23 s (bands at 15 k-points) to 46 s (bands at 56 k-points) on 16 vCPUs (Intel Xeon), summing to 95 s.", "Together these used 98 vCPU-minutes."]}}